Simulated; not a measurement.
{"formula": "IrO2", "space_group": "P4_2/mnm", "property": "relaxed structure and ground state", "method": {"name": "LDA", "program": "dft", "in_general": "The crystal is relaxed with density functional theory in a plane-wave PAW code, using LDA, the local density approximation, with spin. DFT starts from a learned potential's guess (PET-MAD or PET-OMat) where that lies near the starting structure, and from the starting structure too where the guess goes far. A few collinear magnetic orders are tried wherever a moment survives, and the relaxation keeps the starting symmetry unless such an order lowers it. All this is at 0 K, for perfectly ordered crystals, without zero-point energy, spin–orbit coupling, a Hubbard U or long-range dispersion forces.", "caveats": ["Its PAW files were made for PBE, and in tests two programs' LDA formation energies typically differed by 0.01 eV per atom, and by 0.02 in oxides."]}, "values": {"volume_Å3_per_atom": 10.27, "density_g_per_cm3": 12.08, "formation_energy_eV_per_atom": -1.166, "band_gap_eV": 0.0, "magnetic_order": "none"}, "structure": {"cell": {"a": 4.433, "c": 3.136}, "sites": [["Ir", "2a", 0, 0, 0], ["O", "4f", 0.3091, 0.3091, 0]], "relaxed_in": "LDA", "starting_structure": "a measured one from the Crystallography Open Database", "before_relaxation": {"space_group": "P4_2/mnm", "cell": {"a": 4.505, "c": 3.159}, "sites": [["Ir", "2a", 0, 0, 0], ["O", "4f", 0.3077, 0.3077, 0]]}}, "measured": ["Measured at an unlisted temperature: a = 4.505 Å and c = 3.159 Å (Bolzan et al., Acta Crystallographica B, 1997; COD 2101854). The relaxed volume is 3.9% smaller. In the measured cell, the relaxed fractional coordinates put every atom within 0.01 Å of its measured place."], "notes_on_the_results": {"notes": ["Relaxed IrO₂: space group P4_2/mnm, 6 atoms in the primitive cell, 10.27 Å³ per atom, 12.08 g/cm³", "Neighbours: Ir has 6 O (2 at 1.94 and 4 at 1.97 Å) [IrO₆ octahedron, angles 75 to 105°]. O has 3 Ir (1 at 1.94 and 2 at 1.97 Å). The shortest Ir–Ir distance is 3.14 Å.", "Formation energy: −1.166 eV per atom, from fcc Ir (space group Fm-3m) and O₂ molecules.", "Magnetism: no moments. No lower state came from starting with parallel or opposed spins.", "Band gap (LDA): none, so it is a metal. The density of states at the Fermi level, averaged over about 0.1 eV, is 0.45 per eV per atom."]}, "run_times": {"this_calculation": ["LDA single point, 13 runs: from 3 s (6 atoms, 300 k-points, light settings) to 11 s (12 atoms, 160 k-points, spin-polarised, light settings) on 4 vCPUs, summing to 65 s.", "LDA relaxation (6 atoms, 588 k-points, 6 steps): 8 s on 4 vCPUs (Intel Xeon).", "LDA single point with band energies (6 atoms, 686 k-points, bands at 328 k-points): 4 s on 4 vCPUs (AMD EPYC).", "Together these used 5.1 vCPU-minutes."]}}